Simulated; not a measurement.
{"formula": "C24H28Nd2O26", "space_group": "P-1", "property": "surface energy and band edges", "of": {"face": "(0 1 0)", "termination": "H (out of H2O), with H2O2 at 0.86 Å, HO (out of H2O) at 1.07 Å and 2 C at 1.40 Å beneath it as cut"}, "method": {"name": "r²SCAN+rVV10 on a slab", "program": "our DFT code"}, "notes": ["The cut isn't flat, but goes round some atoms.", "The cut breaks 2.4 Nd–O (2.49 Å) bonds per nm², besides 4.8 H···O (1.69 to 1.92 Å) hydrogen bonds, for the two new faces together.", "The slab is bare and stoichiometric. A learned potential (PET-OMat) chose its cut and starting positions, from which r²SCAN+rVV10 relaxed it.", "The remaining notes are on the crystal's structure and ground state.", "Nd is calculated as trivalent, with its 4f electrons held in the core, so their moment and levels are left out. Its PAW file is pslibrary's, regenerated with an added f projector that was set by agreement with VASP.", "The gap in r²SCAN+rVV10 is usually too narrow, but the 4f levels that are left out, above all Pr's and Tb's, can really lie inside a wide gap, and make the real one narrower still."], "caution": "Some of these results are doubtful; see the notes after them.", "structure": {"cell": {"a": 7.926, "b": 9.677, "c": 10.846, "alpha": 74.76, "beta": 74.22, "gamma": 75.6}, "sites": [["Nd", "2i", 0.0429, 0.297, 0.1421], ["H", "2i", 0.0225, 1.017, 0.7427], ["H", "2i", -0.0129, 0.4605, 0.7204], ["H", "2i", 0.0869, 0.1452, 0.5188], ["H", "2i", 0.1449, 0.9734, 0.1398], ["H", "2i", 0.1843, 0.7705, 0.5399], ["H", "2i", 0.2398, 0.79, 0.9691], ["H", "2i", 0.2296, 0.5566, 0.0878], ["H", "2i", 0.2607, 0.4547, 0.4095], ["H", "2i", 0.3186, 0.6639, 0.89], ["H", "2i", 0.3099, 0.0248, 0.9521], ["H", "2i", 0.3326, 0.4379, 0.1905], ["H", "2i", 0.3695, 0.9649, 0.7381], ["H", "2i", 0.4627, 0.8923, 0.9344], ["H", "2i", 0.447, 0.7866, 0.2201], ["C", "2i", 0.2154, 0.3299, 0.8592], ["C", "2i", 0.2272, 0.4047, 0.6164], ["C", "2i", 0.2785, 0.1394, 0.3157], ["C", "2i", 0.3107, 0.3346, 0.7215], ["C", "2i", 0.3171, 0.0481, 0.5464], ["C", "2i", 0.327, 0.4033, 0.4897], ["C", "2i", 0.3914, 0.6594, 0.6716], ["C", "2i", 0.3915, 0.0675, 0.4107], ["C", "2i", 0.4077, 0.7264, 0.4289], ["C", "2i", 0.4265, 0.9806, 0.6337], ["C", "2i", 0.4922, 0.6601, 0.5351], ["C", "2i", 0.4904, 0.2679, 0.698], ["O", "2i", 0.0333, 0.0357, 0.171], ["O", "2i", 0.0537, 0.4707, 0.63], ["O", "2i", 0.1112, 0.4431, 0.8948], ["O", "2i", 0.1149, 0.1942, 0.3592], ["O", "2i", 0.1414, 0.0936, 0.595], ["O", "2i", 0.2145, 0.6986, 0.9592], ["O", "2i", 0.223, 0.7093, 0.6885], ["O", "2i", 0.2389, 0.2135, 0.9441], ["O", "2i", 0.2216, 0.4673, 0.1575], ["O", "2i", 0.2332, 0.7873, 0.444], ["O", "2i", 0.3379, 0.1501, 0.1936], ["O", "2i", 0.3412, 0.9194, 0.9845], ["O", "2i", 0.4676, 0.6136, 0.7665]], "relaxed_in": "r²SCAN+rVV10", "starting_structure": "a measured one from the Crystallography Open Database", "slab": {"atoms": 160, "thickness_A": 18.3, "surface_cell": {"a": 7.93, "b": 10.85, "gamma": 105.8}}}, "values": {"surface_energy_J_per_m2": null, "ionisation_energy_eV": null, "electron_affinity_eV": null}, "ground_state": {"method": "r²SCAN+rVV10", "program": "our DFT code", "energy_above_hull_meV_per_atom": 114, "magnetic_order_without_4f_moments": "none"}, "notes_on_the_results": {"notes": ["More than 3.5 Å below the face, neighbouring atoms move 0.5 Å against each other as the slab relaxes, so it may no longer be a piece of this crystal. So its figures are unreliable, and none is given as a value."], "on_the_method": {"known_error": "None applies, since it gives no value."}}, "run_times": {"this_property": ["The learned potential PET-OMat, first guess at the structure, which DFT may not use (80 atoms): 58 s on 4 vCPUs (AMD EPYC).", "The learned potential PET-OMat, screening and relaxations of candidate slabs, 6 runs: from 10 s (at most 128 atoms) to 26 min (at most 200 atoms, 8 faces) on 16 vCPUs (AMD EPYC), summing to 45 min.", "Our DFT code, r²SCAN+rVV10 relaxation in a fixed cell, 5 runs (cell with vacuum): from 3.1 min (160 atoms, 4 k-points, 15 steps) to 4.8 min (240 atoms, 6 k-points, 9 steps) on 16 vCPUs (Intel Xeon), summing to 19 min.", "Our DFT code, r²SCAN+rVV10 single point, 10 runs: from 21 s (80 atoms, 16 k-points) to 2.7 min (240 atoms, 9 k-points, cell with vacuum) on 16 vCPUs (Intel Xeon), summing to 11 min.", "Our DFT code, r²SCAN+rVV10 single point with band energies, 4 runs: from 15 s (80 atoms, 18 k-points, bands at 1 k-point) to 6.1 min (240 atoms, 9 k-points, bands at 17 k-points, cell with vacuum) on 16 vCPUs (Intel Xeon), summing to 9.7 min.", "Our DFT code, HSE06 single point with band energies (80 atoms, 12 k-points, bands at 1 k-point): 6.1 min on 32 vCPUs (Intel Xeon).", "Our DFT code, HSE06 single point, 2 runs (160 atoms, 4 k-points, cell with vacuum): 77 min to 5.0 h each on 32 vCPUs (Intel Xeon).", "Together these used 225 vCPU-hours.", "These runs were for 3 cuts of its faces together."]}}